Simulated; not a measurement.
{"formula": "Ag7Au2Al2", "space_group": "C2/m", "property": "optical response and colour of a metal", "method": {"name": "r²SCAN", "program": "dft", "known_error": "In our tests on 21 metals, its reflectance near 633 nm missed the measured one by 4 percentage points in the median, but by 19 to 28 in copper, TiN and AuAl₂, and in an earlier test by 38 in VN."}, "notes": ["The spectrum is that of independent particles, without local fields or spin–orbit coupling. The free electrons' damping isn't calculated, but taken as 0.1 eV. The transitions between bands are smeared by 0.1 eV, and their lifetimes, which would smooth peaks and dips, are left out.", "A reflectance is a flat surface's at normal incidence, and the colour is that of its mirror reflection in daylight. They and ε are means over polarisations. The film is free-standing and has that mean ε, and the sunlight is AM1.5G. The sphere is far smaller than the wavelength, and a value for a range is a mean over photon energy.", "r²SCAN puts the filled d bands of Ag too high, so any transitions from them begin too low, in a true metal by some tenths of an eV.", "The lowest plasmon is taken as the first energy at which ε₁ rises through zero with an ε₂ under 2, or under 5 if that zero is sharp."], "structure": {"cell": {"a": 5.577, "b": 8.161, "c": 8.35, "beta": 92.55}, "sites": [["Ag", "2a", 0, 0, 0], ["Ag", "4i", 0.2507, 0, 0.709], ["Ag", "8j", 0.1244, 0.3104, 0.8562], ["Au", "4h", 0, 0.2543, 0.5], ["Al", "4i", 0.2278, 0, 0.3782]], "relaxed_in": "r²SCAN", "starting_structure": "a calculated one from the Alexandria database"}, "values": {"unscreened_plasma_energy_of_free_electrons_eV": 6.31, "least_unscreened_plasma_energy_over_polarisations_eV": 5.42, "polarisation_of_plasmon_and_onset": "in the direction in which the crystal conducts best", "lowest_plasmon_eV": null, "interband_onset_eV": null, "reflectance_percent": {"450 nm": 65, "550 nm": 64, "633 nm": 68, "650 nm": 70}, "permittivity_at_633_nm": {"ε1": -11, "ε2": 14}, "interband_ε2": {"0.5 eV": 101, "0.75 eV": 52, "1 eV": 33, "1.25 eV": 27, "1.5 eV": 18, "2 eV": 13, "3 eV": 7.9, "5 eV": 3.8}, "plasmonic_quality_−ε1/ε2_at_633_nm": 0.83, "colour_CIELAB": {"L*": 85, "a*": 2, "b*": 0, "C*": 2}, "sunlight_absorbed_by_an_opaque_piece_percent": 26, "daylight_through_a_10_nm_film_percent": 28, "width_of_hyperbolic_range_eV": 0.0, "absorption_of_a_small_sphere_in_water_um2_per_um3": {"400 to 700 nm": 20, "700 to 1350 nm": 3.3}, "mean_interband_ε2_from_800_to_2500_nm": 41}, "ground_state": {"method": "r²SCAN", "program": "dft", "energy_above_hull_meV_per_atom": 74, "magnetic_order": "none"}, "notes_on_the_results": {"notes": ["The free electrons' plasma energy is 6.31 eV (7.1 along b, 6.2 at 39° from a and 5.4 at 37° from c). The plasmon is given for light polarised in the direction in which the crystal conducts best. That polarisation's ε₁ first rises through zero at 6.79 eV, but with an ε₂ of 3.0 that is too damped to count as a plasmon. With such a loss a zero counts only if its width is under a fifth of its energy, and this one's width is more than that energy. That polarisation has no plasmon up to 22 eV.", "For light polarised in the direction in which the crystal conducts best, the ε₂ of the transitions between bands is already over 1 at 0.3 eV, the lowest energy that is looked at, so no onset is given.", "At 633 nm, by axis, ε is −16 + 11i along b, −11 + 18i at 39° from c and −6.8 + 12i at 41° from a. Depending on the polarisation, the reflectance runs from 61 to 77%, a contrast of 17 points by the unrounded values.", "The absorption of a small sphere of it in water has no strong, clear peak between 0.5 and 5 eV, but rises to 110 μm² per μm³ by 5 eV. The sphere's plasmon needs ε₁ near −3.5 and a small ε₂.", "From 6.65 eV to 7.07 eV, ε₁ is negative for one polarisation and positive for another. But to count as hyperbolic it has to be larger in size than ε₂ in both, and no such range is 0.05 eV wide. Within that stretch it comes nearest at 6.82 eV, where ε is −0.06 + 2.9i at 42° from a and 0.06 + 2.8i at 40° from c."]}, "run_times": {"this_property": ["r²SCAN single point with independent-particle optics (11 atoms, 384 k-points, 192-point k-mesh for the optics, 148 bands, k·p interpolation between the k-points): 80 s on 16 vCPUs (AMD EPYC)."]}}